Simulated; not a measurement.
{"formula": "CsPbI2Br", "space_group": "Pnma", "property": "relaxed structure and ground state", "method": {"name": "BEEF-vdW", "program": "VASP 6.6.1", "in_general": "The crystal is relaxed with density functional theory in VASP, a plane-wave PAW code, using BEEF-vdW, a nonlocal van der Waals functional that was trained on molecules, solids and surfaces, with spin. DFT starts from a learned potential's guess (PET-MAD or PET-OMat) where that lies near the starting structure, and from the starting structure too where the guess goes far. A few collinear magnetic orders are tried wherever a moment survives, and the relaxation keeps the starting symmetry unless such an order lowers it. All this is at 0 K, for perfectly ordered crystals, without zero-point energy, spin–orbit coupling or a Hubbard U. VASP gives the energies, forces and stresses, and our own optimiser moves the atoms and the cell, with the stress corrected for the finite cutoff.", "caveats": ["Spin–orbit coupling, which is left out, may narrow this gap. In our tests on 186 insulators with lead, pooled over methods from PBE and r²SCAN to hybrids and G₀W₀, it took 0.3 eV off the gap in the median, and up to 1.4.", "The real perovskite has I and Br mixed. This is an ordered model of it."]}, "structure": {"cell": {"a": 9.201, "b": 11.982, "c": 8.86}, "sites": [["Cs", "4c", 0.0728, 0.25, 0.5074], ["Pb", "4a", 0, 0, 0], ["I", "8d", 0.205, 0.5462, 0.7013], ["Br", "4c", 0.4789, 0.25, 0.5839]], "relaxed_in": "BEEF-vdW", "starting_structure": "a guess, made by putting Br on a third of the I sites of the black orthorhombic CsPbI3 from the Crystallography Open Database", "before_relaxation": {"space_group": "Pnma", "cell": {"a": 8.708, "b": 12.264, "c": 8.427}, "sites": [["Cs", "4c", 0.0616, 0.25, 0.4799], ["Pb", "4a", 0, 0, 0], ["I", "8d", 0.1987, 0.5327, 0.6955], ["Br", "4c", 0.497, 0.25, 0.5646]]}}, "values": {"volume_Å3_per_atom": 48.84, "density_g_per_cm3": 4.58, "formation_energy_eV_per_atom": -1.183, "band_gap_eV": 2.07, "least_direct_gap_eV": 2.07, "magnetic_order": "none"}, "notes_on_the_results": {"notes": ["Relaxed CsPbI₂Br: space group Pnma, 20 atoms in the primitive cell, 48.84 Å³ per atom, 4.58 g/cm³", "Neighbours: Cs has 2 Br at 3.72 and 3.80 Å and 6 I (2 at 3.99, 2 at 4.13 and 2 at 4.18 Å). Pb has 2 Br at 3.09 Å and 4 I (2 at 3.29 and 2 at 3.30 Å) [PbBr₂I₄ octahedron]. I has 2 Pb at 3.29 and 3.30 Å (151° apart) and 3 Cs (1 at 3.99, 1 at 4.13 and 1 at 4.18 Å). Br has 2 Pb at 3.09 Å (151° apart) and 2 Cs at 3.72 and 3.80 Å.", "DFT ends in this structure both from the starting structure and from a learned potential's guess.", "Formation energy: −1.183 eV per atom, from bcc Cs (space group Im-3m), fcc Pb (space group Fm-3m), solid I₂ (space group Cmce) and solid Br₂ (space group Cmce).", "Magnetism: no moments survive from a start with parallel spins.", "Band gap (BEEF-vdW): 2.07 eV, direct, at Γ. Spin–orbit coupling, which is left out, may narrow this gap. In our tests on 186 insulators with lead, pooled over methods from PBE and r²SCAN to hybrids and G₀W₀, it took 0.3 eV off the gap in the median, and up to 1.4."]}, "run_times": {"this_calculation": ["The learned potential PET-MAD, first guess at the structure, which DFT may not use (20 atoms): 11 s on 4 vCPUs (AMD EPYC).", "VASP, BEEF-vdW single point, 2 runs (20 atoms, 8 k-points, spin-polarised, light settings): 2.8 to 3.2 min each on 32 vCPUs (AMD EPYC).", "The learned potential PET-OMat, finite-difference Hessian to precondition DFT's relaxation, 3 runs (20 atoms): 8 to 10 s each on 4 vCPUs (AMD EPYC), summing to 27 s.", "VASP, BEEF-vdW relaxation, 3 runs (20 atoms): from 8.5 min (8 k-points, 4 steps) to 12 min (4 k-points, 8 steps) on 32 vCPUs (AMD EPYC), summing to 31 min.", "VASP, BEEF-vdW single point with band energies (20 atoms, 18 k-points, bands at 51 k-points): 6.2 min on 32 vCPUs (Intel Xeon).", "Together these used 23 vCPU-hours."]}}